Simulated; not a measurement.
{"formula": "CdP2", "space_group": "Pna2_1", "property": "point defect", "of": {"defect": "P vacancy", "site": ["P", "4a", 0.0065, 0.726, 0.1489]}, "method": {"name": "DD-RSH-CAM supercell at one k-point, with the atoms held where r²SCAN left them after a search in PBEsol, and corrected for its size", "program": "VASP 6.6.1, with our DFT code for the band gap and the permittivities, and pydefect 0.10.1 for the correction", "known_error": "This sort of defect wasn't checked systematically, but donors' levels deeper than 0.1 eV were 0.4 eV from measured ones on average, and anion vacancies' 0.2 eV."}, "notes": ["The remaining notes are on the crystal's structure and ground state.", "The gap in r²SCAN is typically 20 to 30% too narrow, by our tests."], "caution": "Some of these results are doubtful; see the notes after them.", "values": {"host_band_gap_eV": 2.16, "stable_charges": [1, 0, -1, -2], "transition_levels": [{"charges": "+1/0", "above_valence_band_eV": 1.12, "below_conduction_band_eV": 1.04}, {"charges": "0/-1", "above_valence_band_eV": 1.17, "below_conduction_band_eV": 1.0}, {"charges": "-1/-2", "above_valence_band_eV": 2.06, "below_conduction_band_eV": 0.11}]}, "structure": {"cell": {"a": 9.931, "b": 5.434, "c": 5.202}, "sites": [["Cd", "4a", 0.1522, 0.1009, 0], ["P", "4a", 0.0065, 0.726, 0.1489], ["P", "4a", 0.12, 0.4409, 0.3456]], "relaxed_in": "r²SCAN", "starting_structure": "a measured one from the Crystallography Open Database"}, "ground_state": {"method": "r²SCAN", "program": "our DFT code", "energy_above_hull_meV_per_atom": 0, "magnetic_order": "none"}, "notes_on_the_results": {"notes": ["Charges from +3 to −3 were calculated, in a supercell of 48 atoms whose images lie 10.9 Å apart. There, at one mean-value k-point, away from Γ, VASP relaxed 27 defect structures with PBEsol, and then, with r²SCAN, the best at each charge that the defect held. A relaxation stops, often at its first step in the second functional, once it is predicted to gain under 4 meV more in the first or 8 meV in the second, and that gain is counted. One that runs out of steps may have up to 50 meV left. The size correction (after Kumagai and Oba) uses a static permittivity of 10.4 to 11.0 by axis. Of two sites it is on the one that is lowest at a charge of +1, by 0.11 eV in PBEsol. Its other charges were started only there, and on another site its levels may differ.", "VASP then ran DD-RSH-CAM on six of the defect's structures and on the perfect cell, with the atoms held. Those are the states that were stable in r²SCAN or might become so, and the hybrid hasn't tested any other charge. The valence-band top is the perfect cell's highest level, moved by r²SCAN's step from its k-point to the true top, and the gap of 2.2 eV is DD-RSH-CAM's by our DFT code. DD-RSH-CAM's share of exact exchange falls from 100% at short range to 11% at long range, which is the inverse of the crystal's electronic permittivity, and is half way between at 0.4 Å.", "As the Fermi level rises through the gap, the defect's charge goes from +1 to 0, then −1, then −2. (+1/0) lies 1.12 eV above the valence-band top and 1.04 eV below the conduction-band bottom. (0/−1) lies 1.17 eV above the valence-band top and 1.00 eV below the conduction-band bottom. (−1/−2) lies 2.06 eV above the valence-band top and 0.11 eV below the conduction-band bottom.", "Counting from the valence-band top, the study from r²SCAN's energies, in HSE06's gap of 2.1 eV, has (+1/0) at 0.93 eV; (0/−1) at 1.08 eV; (−1/−2) at 1.90 eV; (−2/−3) at 2.05 eV. That puts (+1/0) 1.19 eV, (0/−1) 1.03 eV, (−1/−2) 0.21 eV and (−2/−3) 0.06 eV below HSE06's conduction-band bottom.", "At a charge of +1, its 2 nearest P (at first 2.17 to 2.21 Å away) move about 0.5 Å inwards, and its 2 nearest Cd (at first 2.59 to 2.62 Å away) move about 0.45 Å outwards. At a charge of 0, with one unpaired electron and 46% of the atoms' spin on one P, its 2 nearest P (at first 2.17 to 2.21 Å away) move by 0.1 to 0.4 Å inwards, and its 2 nearest Cd (at first 2.59 to 2.62 Å away) move about 0.25 Å outwards. At a charge of −1, one Cd atom nearby moves 1.1 Å towards the site, and then has 5 P at 2.75 to 3.13 Å. At a charge of −2, with one unpaired electron and 63% of the atoms' spin on two Cd and two P, one Cd atom nearby moves 2.0 Å, into the empty site, and then has 2 P at 2.55 to 2.60 Å and 1 Cd at 2.90 Å.", "That near the conduction-band bottom, and at so high a charge, (−1/−2) may not lie in the gap at all, given the error of the correction for the cell's size.", "At a charge of −2 it has in effect become Cd on P's site beside a vacancy of Cd. No barrier to that change was calculated, so a plain vacancy may persist, with other levels. Only the nearest neighbours are listed, so longer bonds may be left out.", "The charge 0 is stable by only 0.02 eV, which is within this method's error, so it may not be stable at all.", "Another form of this crystal is 1 meV per atom lower, so this one may be unstable to a distortion that this supercell can't hold."]}, "run_times": {"this_property": ["Our DFT code, r²SCAN DFPT permittivity and Born charges with their ground state (12 atoms, 75 k-points, 75-point k-mesh for the density and further k-points of its own for the field's response): 22 s on 16 vCPUs (AMD EPYC).", "Our DFT code, RPA@r²SCAN dielectric matrix at one q-point with its ground state (12 atoms, 2 k-points, 1,171 empty bands, 150 eV screening cutoff): 24 s on 16 vCPUs (AMD EPYC).", "Our DFT code, DD-RSH-CAM single point (12 atoms, 54 k-points): 81 s on 16 vCPUs (AMD EPYC).", "Our DFT code, DD-RSH-CAM's screened stand-in single point with band energies (12 atoms, 54 k-points, bands at 8 k-points): 2.2 min on 16 vCPUs (AMD EPYC).", "Our DFT code, r²SCAN single point (12 atoms, 36 k-points): 11 s on 4 vCPUs (AMD EPYC).", "Our DFT code, HSE06 single point with band energies (12 atoms, 54 k-points, bands at 8 k-points): 2.1 min on 16 vCPUs (AMD EPYC).", "Our DFT code, r²SCAN single point with band energies (12 atoms, 64 k-points, bands at 4 k-points): 14 s on 4 vCPUs (AMD EPYC).", "Our DFT code, r²SCAN DFPT Γ-point phonons, permittivity and Born charges with their ground state (12 atoms, 75 k-points, 75-point k-mesh for the density and further k-points of its own for the field's response): 48 s on 16 vCPUs (AMD EPYC).", "pydefect, finite-size charge corrections, 35 runs: 2 to 3 s each on 4 vCPUs, summing to 71 s.", "Its runs, timed or not, include those on the perfect crystal, and the semilocal search for the defect's structures."]}}